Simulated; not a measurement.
{"film": "MoSi2", "face": "tetragonal MoSi₂(112)", "precursor": "MoF6", "co_reactants": ["Si2H6"], "about": "A calculated cycle of thermal atomic layer deposition (ALD), in growth on one face of the film itself, so it says nothing of nucleation on another material. Its values are calculated, and use a measurement only where they say so. The precursor and the process may never have been tried, and volatility wasn't calculated. * marks an adsorbed species, (g) a gas and (s) a solid. Formulas show which atoms are joined, and no multiple bonds.", "caveat": "In rev-vdW-DF2's tests of this slab with Cl, CO and an adatom, a finer k-mesh than the energies' moved an energy of adsorption by up to 0.02 eV (1.8%), a wider cell (where the site was the same) by 0.03 eV (2.3%), and more held layers by 0.09 eV (7.4%), where the percentages are of those energies' mean size. Its outer atoms shift off their symmetric places, in patterns that lie within 0.02 eV a cell of one another. The film is taken to be this form of the crystal, though it may grow in another, or be amorphous.", "series": ["Thermal ALD on tetragonal MoSi₂(112) with Si2H6, in which the metal's precursor changes", "Thermal ALD on tetragonal MoSi₂(112) from MoF6, in which the co-reactant changes", "Thermal ALD from MoF6 and Si2H6, in which the film or its face changes"], "conditions": "MoF6 at 10 Pa for 2 s, then Si2H6 at 100 Pa for 10 s, each followed by 5 s in vacuum.", "method": {"slab": "The slab was cut from the crystal at rev-vdW-DF2's lattice (a = 3.215, c = 7.867 Å), and is 8.3 Å thick, with its lowest 57% of atoms held and Si outermost. In rev-vdW-DF2 it had the lowest surface energy of 19 endings of 9 low-index faces that aren't polar, each in its smallest cell, at chemical potentials midway between those of the film's equilibria with its two neighbouring solids.", "dft": "Plane-wave PAW DFT in our DFT code. Each adsorbed fragment and each step was calculated alone on a slab about 11 to 14 Å wide. Learned potentials proposed poses and paths, and rev-vdW-DF2 gave the structures and the adsorbates' harmonic vibrations. r²SCAN+rVV10, optB88-vdW and RPBE are single points on those. optB88-vdW is close kin to rev-vdW-DF2, so their agreement shows little. RPBE has no dispersion, and can leave a molecule unbound on those structures, which acts as a false barrier to its landing, so its kinetics means little for bulky precursors.", "network": "The steps were listed by rule: the loss of each ligand, the scissions of small fragments, chosen transfers of H and of ligands, and the ways to volatile products. A step outside that list may be faster. A metal complex or silane that any of our cycles doses is taken only in the pose in which it lands, even where a step makes it on the face. Some have a form that is lower by 0.2 to about 2 eV, so such a step can be far too slow.", "rates": "Harmonic transition-state theory, on the adsorbates' own modes less a saddle's lowest, with those under 50 cm⁻¹ raised to that, and ideal gases with their full entropy. There's no tunnelling, and equivalent paths count once. Diffusion and a molecule's landing in its adsorbed state are assumed to have no barrier. An atom joins or leaves a solid, with no barrier, as a bare adatom. On a flat face a lone one usually lies well above the solid, so the last ligand may leave more easily at a real step or island. A metal atom can also do so with one of the face's O, as at a kink, and in a further run with one halogen. Either can give etching, which may or may not be real. Where DFT's layers of a compound film's own elements, or of Al or Zn, gather into islands, atoms also pass straight between those and the solids, which can speed etching as well as growth, though a step's values are a lone adatom's. Other atoms first have to leave theirs.", "simulation": "Our own mean-field rate equations, with 15 sites a nm² and nothing fitted to measurements, ran from the clean face for up to 100 cycles. Residues can go on building up for thousands, so even a growth that isn't marked as still changing may later fall, or stop. By-products never return, one with a metal, Si or B but no C or H leaves no faster than its vapour pressure in that functional allows (where it isn't also a reactant, and the calculated solids and 100 Pa of O2 can make it up; RPBE's is often many powers of ten above the others', and can give false etching), and the face keeps its structure. In a cycle, residues stay on top and block the face, and a solid that their chemical potentials favour is only noted. The precursor was also run by itself, on the steps that all its cycles on this face share, and once more with its metal's carbides, nitrides, oxides and phosphides free to grow and one atomic layer of the film within reach. Any carbon of its own can also become graphite, with no barrier, in a third such run, and in no other. In those three its own O, and its N except on a nitride, are crowded as its other fragments are. No other solid has a surface of its own, so the model can miss the growth of an oxide that ends a real window. The cycles ended sooner only where they repeated exactly, or were very slow to integrate. Any others are marked as still changing if their deposit varied by over 5% plus 0.005 atoms a nm² in the last 30, unless they swing. A swing's mean can depend on the time steps. The metal and each calculated compound of the film's two elements can grow, with no barrier to nucleation or to mixing, though a bare metal atom reaches a compound only through its pure solid, and one atomic layer of the earlier film can react in each cycle, or in the whole of a reactant's run by itself. Many windows rest on that depth. Si or B that nothing takes up stays adsorbed, so its dose limits itself by assumption. Bare foreign adatoms that are under 1e-20 a site name no solid, unless the face also holds islands of them, or bare carbon chains.", "crowding": "A fragment's binding weakens as in DFT's layers of it, or of one with the same two or more atoms other than H, and steeply beyond the densest, which a small cell can make too sharp for a large ligand. Any other, and NH3, is raised by the layer's spreading pressure times its van der Waals footprint, and if it's volatile by at most its binding. Any attraction in DFT's layers is left out, unless single atoms gather into islands. A gas with a calculated vapour pressure counts as volatile above 1e-4 Pa, a sharp switch that can itself start or stop the growth. Only this cycle's own layers lend their curves, so another cycle on this face may crowd the same fragment differently. A molecule that may lie on top of the layer takes almost no room, so one that evaporates slowly can pile up past a layer. A metal complex's saddle is raised as its reactants are, and any other by the mean of its two sides. There are no hydrogen bonds between unlike species, so NH3 and H2O are hindered too much. In 5678 of our rev-vdW-DF2 calculations of a fragment or a saddle in a layer of another, made after this rule was chosen, the mean rise was 0.52 eV, and 0.80 eV by this rule, whose mean error was 0.50 eV (77% of the rises' mean size). 40% of those layers were of O, CO, Cl or F, and 75% on pure metals. A full layer can jam, since a step's products need their whole size in it, which can give a false lack of growth. Growth can be very sensitive to those sizes: making one residue 7% smaller cut one cycle's a hundredfold, and giving fragments that differ only in H their own sizes, in place of one, moved some onsets by over 200 K, in several functionals alike. The model also assumes that H crowds only H, that bare metal atoms crowd only each other, that a co-reactant's own O, N, halogen, Si, B, Al or Zn species crowd only each other (but for O beside a halide or oxide precursor), and that all the rest crowd each other. In DFT's layers those groups do crowd each other. The assumption stands in for a real layer's defects and for reactions on top of it, so the groups' amounts can add up to more than a real face holds. One further run has a single group."}, "checks_against_measurements": ["This model missed our pass mark against published processes (70% of each outcome right, and temperatures within 50 K, better than guessing their median and 75% in order). So did an earlier version, whose cases guided its changes. It ran at its own doses, on flat faces, and is fitted to no case, but wasn't built blind to any. Growth counted, self-limited or not, at any temperature that the paper tried, unless one foreign solid stayed favoured. The figures are rev-vdW-DF2's. Its new cases are too few for a pass. Of 6 processes that grew the metal, it grew it in 3, but all of those are just old cases with one more dose. In 6 that grew an oxide or a nitride, it grew no metal, but nothing else either. For 7 precursors, its temperatures of decomposition were a mean 219 K from the published ones (42% of the absolute temperature; +162 K with its sign), or 120 K (23%; +40 K) if their carbon can become graphite, against 85 K for guessing their median. Many of the published ones are only upper bounds, and one is disputed. On the old cases, which are no test of the changes, it grew the metal in 19 of the 24 that did (RPBE in 4, and rev-vdW-DF2 in 2 if every adsorbate crowds every other), and wrongly in 3 of the 11 that didn't. It was off by 78 K (16%; +58 K) in 18 lowest reported temperatures of growth, against 47 K for guessing, and by 267 K (50%; +255 K) in 8 of decomposition, or 126 K (24%; +37 K) with graphite, against 86 K. Temperatures outside 50 to 650 °C count as those ends, and without graphite 9 of the 15 precursors didn't decompose below 650 °C. Most of the processes that grew the metal burn the ligands of Ru, Rh or Ir, and none confirms the model's growth from a chloride, or of a silicide or an aluminide.", "Against the tabulated enthalpies of 26 whole reactions of 12 precursors (halides, carbonyls and RuO₄), for each molecule of precursor, the mean absolute error was 1.57 eV (47% of the mean size) in rev-vdW-DF2, 1.59 (47%) in r²SCAN+rVV10, 1.94 (57%) in optB88-vdW and 1.76 (52%) in RPBE. Every one was too far uphill in every method, so the methods' spread doesn't show this error. VASP repeated three of them in all but RPBE, and was a further 0.05 to 0.36 eV uphill (2% to 13% of the error). In rev-vdW-DF2, 93 differences between them of over 0.3 eV (5.1 on average) were 15% off, and 95% had the right sign. So rev-vdW-DF2 missed our pass mark (0.5 eV and 15%). For 3 that burn two precursors' ligands, the mean absolute error was 5.53 eV (8.9% of the mean size) in rev-vdW-DF2, 4.46 (7.1%) in r²SCAN+rVV10, 5.67 (9.1%) in optB88-vdW and 4.88 (7.8%) in RPBE. So rev-vdW-DF2 missed our pass mark (the same).", "Against 15 barriers of small molecules on Ru, Rh, Ir and NiAl, derived from measurements (three are those of functionals that match molecular beams, one of them RPBE), the mean absolute error was 0.41 eV (46% of the mean size) in rev-vdW-DF2, 0.50 (55%) in r²SCAN+rVV10, 0.35 (39%) in optB88-vdW and 0.16 (18%) in RPBE. On average rev-vdW-DF2 put the 7 from the gas 0.56 eV (77%) too low, the 5 splittings on the surface 0.29 eV (31%) too low and the 3 recombinations 0.28 eV (22%) too high. In rev-vdW-DF2, 29 differences between them of over 0.2 eV (0.87 on average) were 58% off, and 86% had the right sign. So rev-vdW-DF2 missed our pass mark (0.2 eV and 25%, with differences under 50% off and 85% right in sign). RPBE met it. Trends between faces are barely tested. No measured case had a halogen, a precursor or a large ligand, or was on Mo or a silicide.", "Against 9 binding energies of H, O and small molecules on Ru, Rh and Ir, derived from measurements, the mean absolute error was 0.33 eV (29% of the mean size) in rev-vdW-DF2, 0.49 (43%) in r²SCAN+rVV10, 0.33 (29%) in optB88-vdW and 0.29 (25%) in RPBE. In rev-vdW-DF2, all of them were too strong. RPBE's error is mostly that of NH₃ and two alkanes, which it binds too weakly or not at all. In rev-vdW-DF2, 7 differences between them of over 0.2 eV (0.61 on average) were 25% off, and 100% had the right sign. So rev-vdW-DF2 missed our pass mark (0.2 eV and 25%, with differences under 50% off and 85% right in sign). Trends between faces are barely tested. No measured case had a halogen, a precursor or a large ligand, or was on Mo or a compound."], "this_network": {"fragments": 29, "steps": {"with a saddle": 33, "with no saddle on their lowest proposed path": 2, "with an estimated top": 3, "dropped, since a fragment of theirs falls apart by itself": 1}, "layers": 7}, "how_steps_are_given": "Each functional's list is the reaction energy and the barrier (electronic, in eV), and log10 of the rate constant per second at 200, 300 and 400 °C. All are for the bare face, and count from reactants that lie apart, so crowding changes them. A rate is the constant times each reactant's coverage, and a landing's is for one site at its dose's pressure. The bonds and the prefactor are rev-vdW-DF2's, and the prefactor goes with the electronic barrier at 300 °C. The lists of fastest steps rank only scissions, chosen transfers and desorption, and not additions or most other reverse steps, which may be faster.", "cycle": {"simulation": "rev-vdW-DF2's at 325 °C", "outcome": "self-limited growth; a dose converts or removes nearly all of the main solid within reach, so the amounts may depend on that assumed depth", "its last cycle's balance for each Mo atom, to two figures, without traces but with side reactions, which an endless supply of gas can make huge": "15 MoF6(g) + 4 Si2H6(g) → MoSi2(s) + 14 MoF5(g) + 0.13 MoF4(g) + 4.2 SiF4(g) + 0.15 SiHF3(g) + 1.6 SiF2(g) + 12 H2(g)", "route": "One closed route along that cycle's net flows, for one unit of MoSi2. Others run beside it, so its net reaction needn't be the balance.", "net": {"reaction": "MoF6(g) + 7/4 Si2H6(g) → MoSi2(s) + 3/2 SiF4(g) + 21/4 H2(g)", "electronic energy, and free energy at 200, 300 and 400 °C with each gas at 1 bar, in eV": {"rev-vdW-DF2": [-8.3, -10.28, -10.65, -11.03], "r²SCAN+rVV10": [-8.82, -10.8, -11.18, -11.56], "optB88-vdW": [-7.77, -9.75, -10.12, -10.5], "RPBE": [-7.42, -9.4, -9.77, -10.15]}, "agreement": "The functionals agree on the sign at 300 °C, where they differ by up to 1.41 eV, or 14% of its mean size.", "by_other_methods": {"about": "Enthalpy at 298 K, partly from measurement. The gases and the solid's free atoms are in each method, in Gaussians, with rev-vdW-DF2's vibrations. The atoms condense by their elements' measured enthalpies of sublimation (CRC Handbook, 2000), and a compound forms from its elements in rev-vdW-DF2. It has no spin–orbit coupling, whose lowering of a heavy atom would put deposition further downhill. No rate or simulation uses it. Against the tabulated enthalpies of 12 reductions of gaseous halides and oxides by H₂, the mean absolute error was 0.46 eV (20% of the mean size) in ωB97M-V, 0.55 (23%) in ωB97M(2) and 0.35 (15%) in CCSD(T). So ωB97M-V missed our pass mark (0.5 eV and 15%). On the 26 reactions by which the slabs' methods were checked, the mean absolute error was 0.72 eV (21% of the mean size) in ωB97M-V, 0.85 (25%) in ωB97M(2) and 0.32 (9.4%) in CCSD(T). On the 3 that burn ligands, the mean absolute error was 1.68 eV (2.7% of the mean size) in ωB97M-V, 1.68 (2.7%) in ωB97M(2) and 0.32 (2.1%) in CCSD(T) (on the 1 that gave a value). No scored case had Rh or Ir.", "enthalpy_at_25_°C_eV": {"CCSD(T)": -11.56, "ωB97M-V": -10.72, "ωB97M(2)": -10.36}}}, "doses": [{"dose": "MoF6", "sum": "MoF6(g) + 3/2 Si* → Mo(s) + 3/2 SiF4(g)", "steps": [{"step": "MoF6(g) → MoF6*", "rev-vdW-DF2": [-2.46, 0.0, 3.7, 3.7, 3.7], "r²SCAN+rVV10": [-3.16, 0.0, 3.7, 3.7, 3.7], "optB88-vdW": [-2.69, 0.0, 3.7, 3.7, 3.7], "RPBE": [-1.92, 0.0, 3.7, 3.7, 3.7]}, {"step": "MoF6* → MoF5* + F*", "rev-vdW-DF2": [-1.19, 9.2, 9.8, 10.2], "r²SCAN+rVV10": [-1.44, 0.43, 8.1, 8.9, 9.5], "optB88-vdW": [-1.14, 0.35, 9.0, 9.6, 10.1], "RPBE": [-0.88, 0.4, 8.5, 9.2, 9.7], "bonds_at_the_saddle": "Mo–F 3.31 Å", "log10_prefactor": 12.7}, {"step": "MoF5* → MoF4* + F*", "note": "In DFT further bonds parted beyond its top.", "rev-vdW-DF2": [-0.96, 0.16, 10.9, 11.2, 11.4], "r²SCAN+rVV10": [-0.97, 0.27, 9.8, 10.3, 10.6], "optB88-vdW": [-0.94, 0.16, 10.9, 11.2, 11.4], "RPBE": [-1.08, 0.19, 10.5, 10.9, 11.1], "bonds_at_the_saddle": "Mo–F 2.96 Å", "log10_prefactor": 12.6}, {"step": "MoF4* → MoF3* + F*", "rev-vdW-DF2": [-1.14, 0.09, 11.4, 11.6, 11.7], "r²SCAN+rVV10": [-0.86, 0.23, 9.9, 10.3, 10.6], "optB88-vdW": [-1.03, 0.1, 11.3, 11.5, 11.6], "RPBE": [-1.03, 0.24, 9.8, 10.3, 10.6], "bonds_at_the_saddle": "Mo–F 2.27 Å", "log10_prefactor": 12.3}, {"step": "MoF3* → MoF2* + F*", "note": "In DFT further bonds parted beyond its top.", "rev-vdW-DF2": [-0.35, 0.06, 12.3, 12.5, 12.5], "r²SCAN+rVV10": [-0.31, 0.1, 12.0, 12.1, 12.3], "optB88-vdW": [-0.5, 0.04, 12.5, 12.6, 12.7], "RPBE": [-0.39, 0.02, 12.8, 12.8, 12.8], "bonds_at_the_saddle": "Mo–F 2.65 Å", "log10_prefactor": 13.0}, {"step": "MoF2* → MoF* + F*", "note": "Its lowest proposed path had no saddle. Any further barrier is the height of a pose on that path over the lowest one.", "rev-vdW-DF2": [-2.16, 0.0, 13.0, 13.1, 13.1], "r²SCAN+rVV10": [-2.35, 0.0, 13.0, 13.1, 13.1], "optB88-vdW": [-2.0, 0.0, 13.0, 13.1, 13.1], "RPBE": [-2.42, 0.0, 13.0, 13.1, 13.1], "log10_prefactor": 13.1}, {"step": "MoF* → Mo* + F*", "rev-vdW-DF2": [0.08, 0.64, 5.5, 6.7, 7.5], "r²SCAN+rVV10": [0.02, 0.63, 5.7, 6.8, 7.6], "optB88-vdW": [0.08, 0.65, 5.4, 6.6, 7.4], "RPBE": [0.11, 0.72, 4.7, 6.0, 6.9], "bonds_at_the_saddle": "Mo–F 2.05 Å", "log10_prefactor": 12.3}, {"step": "Si* + F* → SiF*", "times": "3/2", "rev-vdW-DF2": [0.63, 1.27, -0.7, 1.7, 3.3], "r²SCAN+rVV10": [0.6, 1.49, -3.0, -0.2, 1.7], "optB88-vdW": [0.64, 1.28, -0.7, 1.7, 3.3], "RPBE": [0.65, 1.35, -1.5, 1.0, 2.8], "bonds_at_the_saddle": "F–Si 1.80 Å", "log10_prefactor": 12.9}, {"step": "SiF* + F* → SiF2*", "times": "3/2", "rev-vdW-DF2": [0.12, 0.74, 4.3, 5.7, 6.7], "r²SCAN+rVV10": [0.14, 0.79, 3.8, 5.3, 6.3], "optB88-vdW": [0.02, 0.74, 4.4, 5.7, 6.7], "RPBE": [0.19, 0.9, 2.6, 4.3, 5.5], "bonds_at_the_saddle": "Si–F 1.75 Å", "log10_prefactor": 12.2}, {"step": "SiF2* + F* → SiF3*", "times": "3/2", "rev-vdW-DF2": [-0.02, 0.38, 8.6, 9.3, 9.8], "r²SCAN+rVV10": [0.03, 0.45, 7.8, 8.6, 9.2], "optB88-vdW": [-0.07, 0.41, 8.2, 9.0, 9.5], "RPBE": [-0.19, 0.46, 7.7, 8.6, 9.2], "bonds_at_the_saddle": "F–Si 2.03 Å", "log10_prefactor": 12.6}, {"step": "SiF3* + F* → SiF4*", "times": "3/2", "note": "Its top is the highest of several saddles.", "rev-vdW-DF2": [0.97, 1.8, -6.9, -3.6, -1.3], "r²SCAN+rVV10": [1.02, 1.93, -8.3, -4.7, -2.2], "optB88-vdW": [0.98, 1.78, -6.8, -3.5, -1.1], "RPBE": [0.93, 2.09, -10.0, -6.1, -3.4], "bonds_at_the_saddle": "Si–F 1.79 Å", "log10_prefactor": 12.2}, {"step": "SiF4* → SiF4(g)", "times": "3/2", "rev-vdW-DF2": [0.22, 0.22, 13.0, 13.1, 13.1], "r²SCAN+rVV10": [0.26, 0.26, 12.5, 12.8, 13.0], "optB88-vdW": [0.29, 0.29, 12.3, 12.6, 12.8], "RPBE": [-0.08, 0.0, 13.0, 13.1, 13.1], "log10_prefactor": 15.0}, {"step": "Mo* → Mo(s)", "reaction_energy_eV": {"rev-vdW-DF2": -0.7, "r²SCAN+rVV10": -0.64, "optB88-vdW": -0.71, "RPBE": -0.48}}]}, {"dose": "Si2H6", "sum": "Mo(s) + 7/4 Si2H6(g) → MoSi2(s) + 21/4 H2(g) + 3/2 Si*", "steps": [{"step": "Si2H6(g) → Si2H6*", "times": "7/4", "rev-vdW-DF2": [-0.39, 0.0, 5.0, 5.0, 4.9], "r²SCAN+rVV10": [-0.38, 0.0, 5.0, 5.0, 4.9], "optB88-vdW": [-0.46, 0.0, 5.0, 5.0, 4.9], "RPBE": [0.21, 0.21, 0.2, 0.8, 1.3]}, {"step": "Si2H6* → SiH3SiH2* + H*", "times": "7/4", "rev-vdW-DF2": [-1.16, 0.42, 8.3, 8.9, 9.4], "r²SCAN+rVV10": [-1.33, 0.43, 8.2, 8.8, 9.3], "optB88-vdW": [-1.14, 0.5, 7.4, 8.2, 8.8], "RPBE": [-1.17, 0.47, 7.7, 8.4, 9.0], "bonds_at_the_saddle": "Si–H 1.65 Å", "log10_prefactor": 12.6}, {"step": "SiH3SiH2* → SiH2* + SiH3*", "times": "7/4", "rev-vdW-DF2": [-0.49, 0.59, 6.3, 7.4, 8.2], "r²SCAN+rVV10": [-0.58, 0.6, 6.2, 7.3, 8.1], "optB88-vdW": [-0.42, 0.65, 5.6, 6.8, 7.7], "RPBE": [-0.38, 0.7, 5.2, 6.5, 7.4], "bonds_at_the_saddle": "Si–Si 2.40 Å", "log10_prefactor": 12.6}, {"step": "SiH3* → SiH2* + H*", "times": "7/4", "rev-vdW-DF2": [-0.35, 0.28, 8.9, 9.3, 9.6], "r²SCAN+rVV10": [-0.47, 0.24, 9.2, 9.6, 9.9], "optB88-vdW": [-0.28, 0.4, 7.5, 8.2, 8.7], "RPBE": [-0.2, 0.49, 6.6, 7.4, 8.0], "bonds_at_the_saddle": "Si–H 1.99 Å", "log10_prefactor": 11.7}, {"step": "SiH2* → SiH* + H*", "times": "7/2", "rev-vdW-DF2": [-0.22, 0.57, 6.9, 7.9, 8.6], "r²SCAN+rVV10": [-0.29, 0.65, 6.1, 7.3, 8.1], "optB88-vdW": [-0.13, 0.63, 6.4, 7.4, 8.2], "RPBE": [-0.25, 0.64, 6.2, 7.3, 8.1], "bonds_at_the_saddle": "Si–H 2.00 Å", "log10_prefactor": 13.0}, {"step": "SiH* → Si* + H*", "times": "7/2", "rev-vdW-DF2": [-0.4, 0.44, 8.8, 9.6, 10.1], "r²SCAN+rVV10": [-0.34, 0.53, 7.9, 8.8, 9.5], "optB88-vdW": [-0.42, 0.46, 8.6, 9.4, 10.0], "RPBE": [-0.44, 0.44, 8.8, 9.6, 10.1], "bonds_at_the_saddle": "Si–H 1.57 Å", "log10_prefactor": 13.4}, {"step": "1/2 Mo(s) + Si* → 1/2 MoSi2(s)", "times": "2", "reaction_energy_eV": {"rev-vdW-DF2": -0.72, "r²SCAN+rVV10": -0.85, "optB88-vdW": -0.66, "RPBE": -0.72}}, {"step": "2 H* → H2*", "times": "21/4", "rev-vdW-DF2": [0.98, 1.68, -3.9, -0.9, 1.2], "r²SCAN+rVV10": [1.19, 1.86, -5.8, -2.5, -0.1], "optB88-vdW": [1.0, 1.76, -4.7, -1.6, 0.6], "RPBE": [0.97, 1.75, -4.6, -1.5, 0.7], "bonds_at_the_saddle": "H–H 0.95 Å", "log10_prefactor": 13.8}, {"step": "H2* → H2(g)", "times": "21/4", "rev-vdW-DF2": [0.06, 0.06, 11.5, 11.4, 11.4], "r²SCAN+rVV10": [0.06, 0.06, 11.5, 11.5, 11.4], "optB88-vdW": [0.08, 0.08, 11.3, 11.3, 11.2], "RPBE": [-0.02, 0.0, 12.3, 12.1, 12.0], "log10_prefactor": 12.0}]}]}, "competing_reactions": {"fastest_steps_of_each_reactant_and_ligand": {"MoF6*": [{"step": "MoF6* → MoF5* + F*", "values": "as above"}, {"step": "MoF6* + SiH3* → MoF5* + SiH3F*", "note": "Its top is the highest of several saddles.", "rev-vdW-DF2": [-0.08, -5.0, -2.0, 0.1], "r²SCAN+rVV10": [-0.17, 1.85, -7.5, -4.1, -1.7], "optB88-vdW": [-0.03, 1.62, -5.0, -2.1, 0.1], "RPBE": [0.28, 1.68, -5.7, -2.6, -0.4], "bonds_at_the_saddle": "Mo–F 2.19 Å, F–Si 1.79 Å", "log10_prefactor": 12.2}, {"step": "MoF6* → MoF6(g)", "rev-vdW-DF2": [2.46, 2.46, -10.7, -6.3, -3.2], "r²SCAN+rVV10": [3.16, 3.16, -18.1, -12.4, -8.4], "optB88-vdW": [2.69, 2.69, -13.1, -8.3, -4.9], "RPBE": [1.92, 1.92, -4.9, -1.5, 0.8], "log10_prefactor": 15.3}], "Si2H6*": [{"step": "Si2H6* → Si2H6(g)", "rev-vdW-DF2": [0.39, 0.39, 11.4, 12.0, 12.3], "r²SCAN+rVV10": [0.38, 0.38, 11.6, 12.1, 12.4], "optB88-vdW": [0.46, 0.46, 10.7, 11.3, 11.8], "RPBE": [-0.21, 0.0, 13.0, 13.1, 13.1], "log10_prefactor": 15.4}, {"step": "Si2H6* → SiH3SiH2* + H*", "values": "as above"}, {"step": "Si2H6* → 2 SiH3*", "note": "Its top is the highest of several saddles.", "rev-vdW-DF2": [-1.29, 0.57, 6.0, 7.0, 7.7], "r²SCAN+rVV10": [-1.45, 0.52, 6.5, 7.4, 8.1], "optB88-vdW": [-1.28, 0.67, 5.0, 6.2, 7.0], "RPBE": [-1.35, 0.73, 4.2, 5.6, 6.5], "bonds_at_the_saddle": "Si–Si 2.58 Å", "log10_prefactor": 12.0}]}, "the_precursor_alone": {"about": "One dose and purge of the precursor on the clean face at 400 °C, in rev-vdW-DF2's simulation.", "gases_given_off_less_taken_up_per_nm2": {"MoF6(g)": -42, "MoF5(g)": 38, "SiF4(g)": 10, "MoF4(g)": 0.79}, "left_on_each_nm2": {"F*": 19}, "one_of_its_routes": "MoF6(g) → MoF5(g) + F*", "steps": [{"step": "MoF6(g) → MoF6*", "values": "as above"}, {"step": "MoF6* → MoF5* + F*", "values": "as above"}, {"step": "MoF5* → MoF5(g)", "rev-vdW-DF2": [2.75, 2.75, -10.2, -5.3, -1.9], "r²SCAN+rVV10": [3.41, 3.41, -17.3, -11.1, -6.8], "optB88-vdW": [2.87, 2.87, -11.5, -6.4, -2.8], "RPBE": [1.73, 1.73, 0.6, 3.7, 5.8], "log10_prefactor": 18.9}]}, "by_thermodynamics": {"about": "Each reactant's most favourable overall reaction by itself or with the film, whatever its rate, among the calculated solids and this network's gases, by rev-vdW-DF2's free energy at 300 °C.", "MoF6": {"reaction": "3/2 MoSi2(s) + MoF6(g) → 1/2 Mo5Si3(s) + 3/2 SiF4(g)", "electronic energy, and free energy at 200, 300 and 400 °C with each gas at 1 bar, in eV": {"rev-vdW-DF2": [-5.4, -5.75, -5.83, -5.9], "r²SCAN+rVV10": [-5.92, -6.27, -6.35, -6.42], "optB88-vdW": [-5.6, -5.95, -6.03, -6.1], "RPBE": [-5.25, -5.61, -5.68, -5.76]}, "agreement": "The functionals agree on the sign at 300 °C, where they differ by up to 0.67 eV, or 11% of its mean size."}, "Si2H6": {"reaction": "Si2H6(g) → 2 Si(s) + 3 H2(g)", "electronic energy, and free energy at 200, 300 and 400 °C with each gas at 1 bar, in eV": {"rev-vdW-DF2": [-0.58, -1.56, -1.74, -1.92], "r²SCAN+rVV10": [-0.48, -1.46, -1.64, -1.82], "optB88-vdW": [-0.52, -1.49, -1.67, -1.86], "RPBE": [-0.12, -1.1, -1.28, -1.46]}, "agreement": "The functionals agree on the sign at 300 °C, where they differ by up to 0.46 eV, or 29% of its mean size."}}, "decomposition_in_the_gas": {"method": "Single points in Gaussian bases in our DFT code, on PBE0-D3(BJ) structures, for the single steps that a search with the learned potential OrbMol-v2 found likeliest. Saddles have transition-state theory's rates, and bonds that break without one a ceiling, from rejoining at every collision. The rates are for 10 Pa of the vapour in 100 Pa of N2, and are forward ones alone, so less is lost where the products rejoin. Surfaces, chains and routes of several steps aren't counted, and can be far faster. Against 5 measured rates of silanes' and aluminium alkyls' eliminations at high pressure, the rates were off by a mean factor of 18.1 in ωB97M-V, 19.8 in PBE0-D3(BJ) and 86.0 in r²SCAN-D4. As free-energy barriers, in ωB97M-V, 8 differences between them of over 0.2 eV (0.68 on average) were 29% off, and 100% had the right sign. So ωB97M-V missed our pass mark (tenfold, with differences under 50% off and 85% right in sign). No transition metal's rate was checked, nor the slowing at low pressure. These rates aren't in the simulation.", "MoF6": {"fastest_at_400_°C": "MoF6 → MoF5 + F", "log10 of a ceiling on the calculated channels' forward rate per second at 200, 300 and 400 °C": {"ωB97M-V": [-19.4, -12.8, -8.2], "PBE0-D3(BJ)": [-20.0, -13.2, -8.6], "r²SCAN-D4": [-26.0, -18.2, -12.8], "ωB97M(2)": [-21.4, -14.5, -9.6], "CCSD(T)": [-19.9, -13.2, -8.6]}}, "Si2H6": {"fastest_at_400_°C": "Si2H6 → SiH4 + SiH2", "doubts": ["Some of these results are doubtful; see the notes after them."], "log10 of the calculated channels' forward rate per second at 200, 300 and 400 °C": {"ωB97M-V": [-7.6, -3.8, -1.2], "PBE0-D3(BJ)": [-9.8, -5.4, -2.5], "r²SCAN-D4": [-9.9, -5.5, -2.6], "ωB97M(2)": [-8.0, -4.1, -1.5], "CCSD(T)": [-8.0, -4.1, -1.5]}, "notes_on_the_results": {"doubts": ["This molecule is one of the check's. At 327 °C and high pressure, ωB97M-V's rate for single molecules is 25 times too fast."]}}}}, "simulated_growth": {"about": "Simulated every 25 °C. Growth is the metal's atoms a nm² in the last cycle, and counts from 0.15. It's unlimited, as in chemical vapour deposition, if it's over 30 or if a dose of the precursor by itself still deposits over a quarter as much after 200 to 1,900 s of it, on the shared steps, which lack any traps or routes that this cycle's add. That deposit may then still be changing, by tenfold or more. What one reactant deposits otherwise is named at about that share, and etching is a net loss of the metal. Such rates assume an endless supply of gas. Self-limited growth needn't be saturated, since the cycle may clear the residues that stop a reactant by itself. A window is where growth is self-limited, the metal's share of the deposit is within 9 at.% of the film's, the precursor doesn't go on depositing with its residues, and no foreign solid is named. One is named only if it's favoured at the end of every dose (in unlimited growth, of the precursor's), among the elements and the incomplete set of compounds, nearly all binary, that were calculated. The face also has to hold over one atom a nm² of each of its foreign elements, even if only in whole ligands, so a solid may be favoured within a window too. Of several, the one that gains most for each of its atoms is named, though another may be more stable. Where the cycles swing, and no solid passes that test in all of them, one that passes it in over half of them is named. All four functionals put every checked deposition from a halide, a carbonyl or RuO4 too far uphill, by about half of its enthalpy's mean size, so a lack of growth, or etching, may be false even where they agree.", "doubt": "In rev-vdW-DF2 at 225 to 400 °C a dose converts or removes nearly all of the main solid in the one layer within reach, so with a deeper reach it might go on. Near or below the simulated amounts of F* and Si*, DFT's layers rebuild the face or react, so their saturation is unsure, and a real face may go on reacting. Whether rev-vdW-DF2 has a window rests on which adsorbates are assumed to crowd each other.", "rev-vdW-DF2": {"outcomes": {"50 to 150 °C": "no growth of MoSi2", "175 to 200 °C": "self-limited growth, off the film's composition", "225 to 650 °C": "self-limited growth; a dose converts or removes nearly all of the main solid within reach, so the amounts may depend on that assumed depth"}, "°C": [100, 150, 200, 250, 300, 350, 400], "Mo in a cycle": [0, 0.029, 1.7, 2.4, 3.6, 4.1, 4.7], "Si in a cycle": [-0.047, 0, 1.1, 4.9, 7.1, 8.1, 9.5], "Mo from the precursor alone": [0, 0, 0, 0, 0, 0, 0], "still_changing_in_the_last_cycle": "150 °C", "where_the_film_loses_almost_only_Si,_which_can't_last": "100 to 125 °C", "where_the_layer_swings_from_cycle_to_cycle_so_that_the_last_ones'_mean_is_given": "200 °C", "at_150_°C_where_the_cycles_give_no_growth": {"left_on_each_nm2": {"F*": 15, "H*": 9.7, "SiF3*": 4.9}, "most_limiting_step": "SiF3* + F* → SiF4*, in the dose and purge of MoF6. Its barrier on the bare face is 1.80 eV. Made ten times faster both ways, it raises the growth a few cycles later from 0.029 to 0.96, the most of 18 tried that pile up no residue. Over the last 20 of 200 more cycles the mean growth is 0.96 with that haste, and 0.029 without."}}, "r²SCAN+rVV10": {"outcomes": {"50 to 100 °C": "no growth of MoSi2, with solid MoF3 favoured", "125 to 175 °C": "no growth of MoSi2", "200 to 225 °C": "self-limited growth, off the film's composition", "250 °C": "self-limited growth, off the film's composition; a dose converts or removes nearly all of the main solid within reach, so the amounts may depend on that assumed depth", "275 to 650 °C": "self-limited growth; a dose converts or removes nearly all of the main solid within reach, so the amounts may depend on that assumed depth"}, "°C": [100, 150, 200, 250, 300, 350, 400], "Mo in a cycle": [0, 0, 0.91, 2.0, 2.1, 2.7, 3.7], "Si in a cycle": [-0.0058, 0, 0.078, 2.4, 4.3, 5.4, 7.5], "Mo from the precursor alone": [0, 0, 0, 0, 0, 0, 0], "where_the_film_loses_almost_only_Si,_which_can't_last": "100 to 125 °C", "where_the_layer_swings_from_cycle_to_cycle_so_that_the_last_ones'_mean_is_given": "225 °C", "at_175_°C_where_the_cycles_give_no_growth": {"left_on_each_nm2": {"F*": 16, "H*": 9.7, "SiF3*": 4.8}, "most_limiting_step": "SiF3* + F* → SiF4*, in the dose and purge of MoF6. Its barrier on the bare face is 1.93 eV. Made ten times faster both ways, it raises the growth a few cycles later from 0.019 to 0.95, the most of 19 tried that pile up no residue. Over the last 20 of 200 more cycles the mean growth is 0.95 with that haste, and 0.019 without."}}, "optB88-vdW": {"outcomes": {"50 to 125 °C": "no growth of MoSi2", "150 to 200 °C": "self-limited growth, off the film's composition", "225 °C": "self-limited growth, off the film's composition; a dose converts or removes nearly all of the main solid within reach, so the amounts may depend on that assumed depth", "250 to 650 °C": "self-limited growth; a dose converts or removes nearly all of the main solid within reach, so the amounts may depend on that assumed depth"}, "°C": [100, 150, 200, 250, 300, 350, 400], "Mo in a cycle": [0, 0.31, 1.9, 2.2, 3.5, 4.1, 4.9], "Si in a cycle": [0, 0, 1.1, 4.4, 7.1, 8.2, 9.9], "Mo from the precursor alone": [0, 0, 0, 0, 0, 0, 0], "where_the_film_loses_almost_only_Si,_which_can't_last": "75 and 125 °C", "at_125_°C_where_the_cycles_give_no_growth": {"left_on_each_nm2": {"F*": 17, "H*": 9.7, "SiF3*": 4.3}}}, "RPBE": {"outcomes": {"50 to 400 °C": "no growth of MoSi2", "425 to 475 °C": "etching", "500 to 650 °C": "etching; a dose converts or removes nearly all of the main solid within reach, so the amounts may depend on that assumed depth"}, "°C": [100, 150, 200, 250, 300, 350, 400], "Mo in a cycle": [0, 0, 0, 0, 0, 0, -0.078], "Si in a cycle": [-0.025, -0.046, 0, -0.0058, -0.076, 0, -0.15], "Mo from the precursor alone": [0, 0, 0, 0, 0, 0, 0], "still_changing_in_the_last_cycle": "100 °C", "where_the_film_loses_almost_only_Si,_which_can't_last": "75, 125 to 175 and 250 to 300 °C", "at_400_°C_where_the_cycles_give_no_growth": {"left_on_each_nm2": {"F*": 13}}}, "rev-vdW-DF2, if every adsorbate crowds every other": {"50 to 275 °C": "no growth of MoSi2", "300 to 350 °C": "no growth of MoSi2, with solid MoF3 favoured", "375 °C": "no growth of MoSi2", "400 °C": "no growth of MoSi2, with solid MoF3 favoured", "425 to 475 °C": "self-limited growth", "500 to 625 °C": "no growth of MoSi2", "650 °C": "etching"}, "rev-vdW-DF2, if a metal atom can join or leave the film with one halogen, as at a kink": {"50 to 150 °C": "no growth of MoSi2", "175 to 200 °C": "self-limited growth, off the film's composition", "225 to 650 °C": "self-limited growth; a dose converts or removes nearly all of the main solid within reach, so the amounts may depend on that assumed depth"}}, "one_simulated_cycle": {"about": "Cycle 4 of rev-vdW-DF2's simulation at 325 °C, on each nm². Only the largest amounts are given.", "doses": [{"dose": "MoF6", "gases_given_off_less_taken_up": {"MoF6(g)": -58, "MoF5(g)": 54, "SiF4(g)": 15, "MoF4(g)": 0.48, "HF(g)": 0.1, "H2(g)": 0.081}, "left_after_its_purge": {"F*": 17, "H*": 0.52}, "change_in_solids": {"MoSi2(s)": -5.0, "Mo3Si(s)": 2.2, "Mo(s)": 2.0}}, {"dose": "Si2H6", "gases_given_off_less_taken_up": {"H2(g)": 45, "Si2H6(g)": -15, "SiF2(g)": 6.0, "SiHF3(g)": 0.57, "SiF4(g)": 0.56, "SiH2F2(g)": 0.031, "SiH3F(g)": 0.027}, "left_after_its_purge": {"Si*": 7.6, "F*": 1.0, "H*": 0.78}, "change_in_solids": {"MoSi2(s)": 8.8, "Mo3Si(s)": -2.2, "Mo(s)": -2.0}}]}, "simulated_window_up_to_400_°C": {"rev-vdW-DF2": "225 to 400 °C", "r²SCAN+rVV10": "275 to 400 °C", "optB88-vdW": "250 to 400 °C", "RPBE": "none", "agreement": "The functionals disagree on whether there is one.", "rev-vdW-DF2, if every adsorbate crowds every other": "none", "rev-vdW-DF2, if a metal atom can join or leave the film with one halogen, as at a kink": "225 to 400 °C", "caveat": "Within rev-vdW-DF2's window, a long dose of the precursor by itself favours solid MoF3. It might go on decomposing on that solid, which the model can't show, so a real window may end far lower.", "self-limited growth, without the window's other conditions": {"rev-vdW-DF2": "175 to 400 °C", "r²SCAN+rVV10": "200 to 400 °C", "optB88-vdW": "150 to 400 °C", "RPBE": "none"}}}